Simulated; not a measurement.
{"formula": "Cu2HgSiS4", "space_group": "I-42m", "property": "relaxed structure and formation energy", "method": {"name": "r²SCAN", "program": "dft", "known_error": "On compounds other than oxides and halides in our tests, it missed measured formation enthalpies by 0.06 eV per atom and volumes by 1.6% on average. Its competing phases and elements may have used any of our builds. Put on one zero, their energies agreed within 0.13 meV per atom in nine of ten, but about one magnetic run in fifty ended in another state."}, "notes": ["A learned potential took the relaxation's first steps, and DFT finished it. No distortion of lower symmetry was looked for, except any that an order of spins or orbitals brings, so the crystal may be unstable against one.", "The values with spin–orbit coupling rest on a further run, with no atom moved. All the others leave it out.", "The hull is built from a list of measured and predicted phases of these elements, in the same method. Most of those were relaxed by a learned potential and then loosely by DFT, which in a few left the potential's cell as it was.", "In our tests the cohesive energies of 22 transition metals missed by 0.4 eV per atom on average, and a compound carries its elements' errors in proportion.", "r²SCAN puts Cu's and Ag's filled d levels too high, so such a compound's gap is typically 0.6 to 1.1 eV too narrow, and can close."], "caution": "Some of these results are doubtful; see the notes after them.", "values": {"formation_energy_eV_per_atom": -0.494, "energy_above_hull_meV_per_atom": 0, "cohesive_energy_eV_per_atom": 3.59, "band_gap_eV": 0.7, "gap_is_direct": true, "least_direct_gap_eV": 0.7, "density_g_per_cm3": 5.23, "volume_Å3_per_atom": 19.2, "magnetic_order": "none", "formation_energy_with_spin_orbit_eV_per_atom": -0.497, "band_gap_with_spin_orbit_eV": 0.66, "least_direct_gap_with_spin_orbit_eV": 0.66, "dimensions_of_bonding": 3, "is_polar": false, "nearest_neighbours_Å": {"Si–S": 2.15, "Cu–S": 2.3, "Hg–S": 2.57}, "neighbours": {"Cu": "4 S at 2.30 Å [CuS₄ tetrahedron, angles 106 to 116°]", "Hg": "4 S at 2.57 Å [HgS₄ tetrahedron, angles 106 to 117°]", "Si": "4 S at 2.15 Å [SiS₄ tetrahedron, angles 103 to 113°]", "S": "1 Si at 2.15 Å, 2 Cu at 2.30 Å and 1 Hg at 2.57 Å"}, "shortest_distances_of_other_pairs_Å": {"Cu–Hg": 3.75, "Cu–Si": 3.75, "Cu–Cu": 3.87, "Hg–Si": 3.87}, "lowest_mixture_of_other_formulas": [{"formula": "Cu3SiS4", "space_group": "I-42m", "share_of_atoms": 0.667, "formation_energy_eV_per_atom": -0.536, "structure_is_from": "Alexandria"}, {"formula": "HgS", "space_group": "P3_221", "share_of_atoms": 0.167, "formation_energy_eV_per_atom": -0.24, "structure_is_from": "the Materials Project"}, {"formula": "SiS2", "space_group": "Ibam", "share_of_atoms": 0.125, "formation_energy_eV_per_atom": -0.759, "structure_is_from": "the Materials Project"}, {"formula": "Hg", "share_of_atoms": 0.042}], "energy_above_that_mixture_meV_per_atom": -2}, "measured": ["Measured on Cu2HgSiS4 (orthorhombic, Pmn21): density 5.2271 g/cm³ (X-ray density).", "Measured on Cu2HgSiS4 (wurtz-stannite, Pmn21): density 5.218 g/cm³ (300 K, X-ray)."], "structure": {"cell": {"a": 5.467, "c": 10.276}, "sites": [["Cu", "4d", 0, 0.5, 0.25], ["Hg", "2a", 0, 0, 0], ["Si", "2b", 0, 0, 0.5], ["S", "8i", 0.2167, 0.2167, 0.3692]], "relaxed_in": "r²SCAN", "before_relaxation": {"source": "a calculated one from the Alexandria database", "space_group": "I-42m", "cell": {"a": 5.517, "c": 10.367}, "sites": [["Cu", "4d", 0, 0.5, 0.25], ["Hg", "2a", 0, 0, 0], ["Si", "2b", 0, 0, 0.5], ["S", "8i", 0.2161, 0.2161, 0.3688]]}}, "notes_on_the_results": {"notes": ["With a gap as narrow as this crystal's, r²SCAN can put the wrong valley lowest, as it does in Ge.", "Through its 4 S, Cu shares corners with 4 Cu (Cu–S–Cu 114°), 4 Hg and 4 Si. Through its 4 S, Hg shares corners with 8 Cu and 4 Si. Through its 4 S, Si shares corners with 8 Cu and 4 Hg.", "The formation energy is relative to fcc Cu, solid Hg, diamond Si and orthorhombic S₈.", "Another structure of this formula, one from the Materials Project in space group Pmn2_1, is level with the crystal, and has nearly the same volume.", "No moments survive from a start with parallel spins.", "The band gap is direct, at Γ."]}, "run_times": {"relaxation_and_ground_state": ["The learned potential PET-MAD, first guess at the structure, which DFT may not use (8 atoms): 11 s on 4 vCPUs (AMD EPYC).", "r²SCAN single point, 4 runs (8 atoms): from 6 s (75 k-points) to 11 s (245 k-points) on 4 vCPUs (AMD EPYC), summing to 35 s.", "r²SCAN relaxation (8 atoms, 147 k-points, 4 steps): 12 s on 4 vCPUs (AMD EPYC).", "r²SCAN single point with band energies, 2 runs (8 atoms, 147 k-points): 8 s (bands at 3 k-points) and 16 s (bands at 90 k-points) on 4 vCPUs (AMD EPYC).", "r²SCAN+SOC single point with band energies (8 atoms, 75 k-points, bands at 8 k-points): 17 s on 4 vCPUs (AMD EPYC).", "Together these used 6.6 vCPU-minutes."]}}